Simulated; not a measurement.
{"what": "The passage of one Re atom through monolayer 1T-ZrS₂ with two S vacancies, one in each face and as close as they can be.", "series": ["Metals through monolayer 1T-ZrS₂ with two S vacancies, one in each face and as close as they can be (the metal changes)", "Re through openings in monolayer 1T-ZrS₂ (the opening changes)", "Re through sheets with two chalcogen vacancies, one in each face and as close as they can be (the sheet changes)"], "method": "Plane-wave PAW DFT in our DFT code, with a smooth cutoff about 420 eV, Gaussian smearing of 0.01 eV, a dipole correction and a search for lower electronic states at each minimum and top. Structures, and every value that names no other method, are from r²SCAN+rVV10 on Γ alone, at its own lattice constant. The values of HSE06+rVV10, rev-vdW-DF2, RPBE are single points at those structures, and not their own minima or saddles. HSE06's rVV10 has our DFT code's own fitted damping. RPBE has no dispersion. Each value under energies includes the change that r²SCAN+rVV10 gave on a Γ-centred 3×3 k-mesh. The periodic cell is neutral, with one guest, and the sheet free-standing, with no substrate, metal film or field. Energies are static, with no zero-point or thermal terms, and with collinear spin and no spin–orbit coupling.", "search": "The learned potential PET-MAD-S 1.6 proposed the structures: it dropped the atom on up to ten spots of each face (or of one, where they're alike) and put it at 16 random places in the sheet, all within 3.4 Å of the defect's middle, and relaxed 15 ways through, of which 2 had their minima relaxed in DFT. The minima and tops given here were then relaxed in r²SCAN+rVV10, with every atom free and the cell fixed, the tops by a climbing elastic band. The atom was also dropped into the widest channel in r²SCAN+rVV10 itself. The path is the lowest over all those hops, which may be joined through copies by symmetry. Hops that looked far lower than the highest weren't climbed. No path was tried on which the atom stays behind in place of one of the sheet's, so a lower route may exist.", "lab_check": "The barriers are unchecked, as we found no measured one for a metal's passage through a known opening. Against related measurements, mostly on supported sheets or bulk crystals, r²SCAN+rVV10 missed two of our marks. Taking a top under the free atom's energy plus 0.3 eV as passable, it gave 4 of 5 reported outcomes (3 of them inferred with DFT's help), but not the only one that was blocked, Au at bilayer silica. For K on graphene it gave a binding 46% (0.46 eV) stronger, and a height just over 7% lower, than those on graphite, against marks of 25% and 7%. It met our marks on 6 bond lengths in graphene's holes (1.2% off on average; 4 are EXAFS fits of N-doped carbon powders) and on adatoms' sites and magnetism (5 of 6 right, but not Co's site).", "known_errors": "The search can miss a lower path or minimum. A second one, with other random starts and twice the effort, moved 5 of 58 random cases' barriers by over 0.1 eV: one down by 0.4 eV (53%), and four up by 8 to 14%. Another learned potential led DFT to a barrier over 0.1 eV lower in 2 of 27 (by 4 to 5%), and to such a deeper minimum in 1 of 28 (by 7% of its binding). Cells about twice as large moved 10 barriers by 0.05 eV on average (1.5% of their mean, but 45% of the smallest), and their binding energies by up to 7%, though the cases that depend most on the k-mesh weren't among them. In 4 cases VASP, on the same structures, differed by up to 0.02 eV in the barrier (at most 8%) and up to 0.13 eV in the binding energy (29% of that one).", "definitions": "A minimum counts if the guest has pulled none of the sheet's atoms from its place and lies within 4.2 Å of the defect's axis, or else only where no other was found. A landing is the lowest such one that an atom dropped from that side relaxed into, which can lie within the sheet, or at which the proposed paths stopped at over 1.9 Å from the middle on that side, if the way from there has the same top. A barrier is the path's top over that landing, so it leaves out the energy to get away again afterwards. The binding energy is the free atom's and the empty sheet's, less that of the deepest minimum that counts, which needn't lie on the path. A height is over the sheet's middle plane, as that lies about the atom. The solid metal is hcp Re.", "empty_sheet": {"cell": "Zr16S30", "unstrained_lattice_constant_A": 3.678, "faces_are_alike": true, "widest_straight_channel_radius_to_the_nuclei_A": 2.24, "cell_moment_muB": {"r²SCAN+rVV10": 2.0, "HSE06+rVV10": 2.0, "rev-vdW-DF2": 2.0, "RPBE": 2.0}, "about_the_moments": "On the finer k-mesh r²SCAN+rVV10 gives the cell 2.22 μB, so these moments, and the splitting of any levels, come partly from the coarser one.", "highest_filled_and_lowest_empty_level_from_the_upper_vacuum_eV": {"r²SCAN+rVV10": [-5.22, -5.12], "HSE06+rVV10": [-5.25, -4.98]}, "about": "This is the lowest form that was found from starts near the plain cut. One whose atoms have hopped to other sites could be lower.", "largest_move_as_the_opening_relaxed_A": 0.41}, "free_atom_moment_muB": {"r²SCAN+rVV10": 5.0, "HSE06+rVV10": 5.0, "rev-vdW-DF2": 5.0, "RPBE": 5.0}, "outcome": "In its deepest minimum the guest has opened a bond of the sheet, and pushed one S 1.8 Å from its site. That minimum still counts, as each atom keeps at least half of its bonds.", "energies": {"barrier_from_above_eV": {"r²SCAN+rVV10": 1.24, "HSE06+rVV10": 1.48, "rev-vdW-DF2": 1.11, "RPBE": 1.29}, "top_over_the_free_atom_eV": {"r²SCAN+rVV10": -4.27, "HSE06+rVV10": -3.89, "rev-vdW-DF2": -4.61, "RPBE": -3.51}, "top_over_the_solid_metal_eV": {"r²SCAN+rVV10": 3.69}, "deepest_minimum_over_an_adatom_on_the_perfect_sheet_eV": {"HSE06+rVV10": -1.35, "rev-vdW-DF2": -0.93, "RPBE": -0.95}, "top_over_an_adatom_on_the_perfect_sheet_eV": {"r²SCAN+rVV10": 0.08, "HSE06+rVV10": 0.13, "rev-vdW-DF2": 0.18, "RPBE": 0.35}}, "rates": {"about": "log₁₀ of the passages a second of an atom at the upper landing, by Arrhenius's law with an assumed, and not calculated, attempt frequency of 10¹³ per second. It leaves out getting away on the far side, and the atom's leaving by easier ways.", "at_100_C": {"r²SCAN+rVV10": -3.7, "HSE06+rVV10": -7.0, "rev-vdW-DF2": -2.0, "RPBE": -4.4, "spread_in_decades": 5.0}, "at_400_C": {"r²SCAN+rVV10": 3.7, "HSE06+rVV10": 1.9, "rev-vdW-DF2": 4.7, "RPBE": 3.3, "spread_in_decades": 2.8}}, "landing_from_above": {"height_A": 1.57, "nearest_neighbours_A": {"S": [2.46, 2.47, 2.5], "Zr": [2.52, 2.55, 3.2, 3.21]}, "guest_hirshfeld_moment_muB": 0.08, "guest_bader_charge_e": -0.26, "sheet_bonds_opened": ["S–Zr from 2.64 to 4.13 Å"], "sheet_bonds_made": ["S–Zr from 4.62 to 2.61 Å"], "largest_move_of_a_sheet_atom_A": 1.8, "cell_moment_muB": {"r²SCAN+rVV10": 1.0, "HSE06+rVV10": 1.0, "rev-vdW-DF2": 1.0, "RPBE": 1.0}, "highest_filled_and_lowest_empty_level_from_the_upper_vacuum_eV": {"r²SCAN+rVV10": [-5.34, -4.93], "HSE06+rVV10": [-5.49, -4.78]}}, "top_of_the_path": {"height_A": -0.07, "nearest_neighbours_A": {"S": [2.37, 2.42], "Zr": [2.44, 2.52, 2.83]}, "guest_hirshfeld_moment_muB": 0.75, "guest_bader_charge_e": -0.45, "sheet_bonds_opened": ["S–Zr from 2.64 to 3.34 Å"], "largest_move_of_a_sheet_atom_A": 0.91, "cell_moment_muB": {"r²SCAN+rVV10": 1.0, "HSE06+rVV10": 1.0, "rev-vdW-DF2": 1.0, "RPBE": 1.0}, "about_the_moments": "On the finer k-mesh r²SCAN+rVV10 gives the cell 0.58 μB, so these moments, and the splitting of any levels, come partly from the coarser one.", "highest_filled_and_lowest_empty_level_from_the_upper_vacuum_eV": {"r²SCAN+rVV10": [-5.21, -5.08], "HSE06+rVV10": [-5.25, -4.94]}, "energy_of_bending_the_sheet_alone_eV": 1.71}, "path": {"about": "From above to below, in r²SCAN+rVV10, without the finer mesh. Energies count from the landing from above, and the images' include the smearing's entropy.", "steps": [{"minimum_eV": 0.0, "height_A": 1.57, "nearest_neighbours_A": {"S": [2.46, 2.47, 2.5], "Zr": [2.52, 2.55, 3.2, 3.21]}}, {"hop": "climbed", "top_eV": 0.97, "images_height_A": [1.57, 1.63, 1.62, 1.39, 1.26, 1.42], "images_eV": [0.0, 0.44, 0.97, 0.57, 0.44, 0.22], "images_cell_moment_muB": [1.0, 1.0, 1.0, 1.0, 1.0, 1.0]}, {"minimum_eV": 0.22, "height_A": 1.42, "nearest_neighbours_A": {"S": [2.34, 2.34], "Zr": [2.67, 2.67, 2.68]}}, {"hop": "climbed", "top_eV": 1.18, "images_height_A": [1.42, 1.28, 1.18, 1.17, 1.05, 1.13, 1.24, 1.15, 0.72], "images_eV": [0.22, 0.49, 0.75, 0.56, 0.79, 0.82, 1.16, 1.18, 0.43], "images_cell_moment_muB": [1.0, 1.0, 1.0, 1.0, 1.0, 1.0, 1.0, 1.0, 1.0], "its_dips_relaxed": [{"minimum_eV": 0.56, "height_A": 1.16, "nearest_neighbours_A": {"S": [2.44, 2.5, 2.59], "Zr": [2.5, 2.77, 2.87]}}]}, {"minimum_eV": 0.43, "height_A": 0.72, "nearest_neighbours_A": {"S": [2.33, 2.49], "Zr": [2.48, 2.64, 2.82]}}, {"hop": "climbed", "top_eV": 1.22, "images_height_A": [0.72, 0.59, -0.07, -0.55, -0.72, -1.28, -1.06, -1.12, -1.42], "images_eV": [0.43, 0.9, 1.22, 1.15, 0.44, 1.14, 0.78, 0.75, 0.22], "images_cell_moment_muB": [1.0, 1.0, 1.0, 1.0, 1.0, 1.0, 1.0, 1.0, 1.0], "its_dips_relaxed": [{"minimum_eV": 0.43, "height_A": -0.72, "nearest_neighbours_A": {"S": [2.33, 2.5], "Zr": [2.48, 2.64, 2.82]}}]}, {"minimum_eV": 0.22, "height_A": -1.42, "nearest_neighbours_A": {"S": [2.34, 2.34], "Zr": [2.67, 2.67, 2.68]}}, {"hop": "a copy of another by symmetry", "top_eV": 0.97, "images_height_A": [-1.42, -1.26, -1.39, -1.62, -1.63, -1.57], "images_eV": [0.22, 0.44, 0.57, 0.97, 0.44, 0.0], "images_cell_moment_muB": [1.0, 1.0, 1.0, 1.0, 1.0, 1.0]}, {"minimum_eV": 0.0, "height_A": -1.57, "nearest_neighbours_A": {"S": [2.46, 2.47, 2.5], "Zr": [2.52, 2.55, 3.2, 3.21]}}], "crosses_this_far_from_the_axis_A": 0.3, "higher_paths_tops_eV": [2.01]}, "structures": {"about": "Cartesian positions in Å, from r²SCAN+rVV10, of the guest and of 24 of the sheet's atoms about its way.", "cell": [[14.714, 0.0, 0.0], [-7.357, 12.742, 0.0], [0.0, 0.0, 17.0]], "empty": ["Zr -1.08 1.88 0.00", "Zr -2.81 4.87 0.00", "S -0.90 3.76 1.49", "S -2.80 2.66 -1.49", "Zr 2.81 -4.87 0.00", "Zr 1.08 -1.88 0.00", "S 2.80 -2.66 1.49", "S 0.90 -3.76 -1.49", "Zr 3.03 1.75 -0.27", "S 4.54 0.57 1.35", "S 2.62 -0.50 -1.39", "Zr 0.93 4.80 -0.05", "S 2.76 3.65 1.35", "S 0.88 2.52 -1.39", "Zr 4.62 -1.59 -0.05", "S 4.75 2.74 -1.58", "S -4.75 -2.74 1.58", "Zr -4.62 1.59 0.05", "S -2.62 0.50 1.38", "S -4.54 -0.57 -1.35", "Zr -0.93 -4.80 0.05", "Zr -3.03 -1.75 0.27", "S -0.88 -2.52 1.39", "S -2.76 -3.65 -1.35"], "landing_from_above": ["Re 0.67 1.73 1.03", "Zr -0.68 2.19 -1.05", "Zr -2.78 4.77 -0.15", "S -1.02 3.57 1.17", "S -3.05 2.81 -1.80", "Zr 2.73 -4.75 0.08", "Zr 0.97 -1.40 0.39", "S 2.80 -2.55 1.63", "S 0.77 -3.55 -1.07", "Zr 2.65 1.55 -0.57", "S 4.44 0.56 1.28", "S 2.60 -0.80 -1.48", "Zr 0.90 4.66 -0.22", "S 2.50 3.35 1.35", "S 1.32 3.01 -2.27", "Zr 4.59 -1.59 0.01", "S 4.75 2.83 -1.52", "S -4.72 -2.67 1.75", "Zr -4.84 1.77 -0.31", "S -1.12 0.15 0.44", "S -4.33 -0.59 -1.12", "Zr -0.93 -4.81 0.42", "Zr -2.83 -1.84 0.49", "S -0.88 -2.73 1.86", "S -2.73 -3.68 -1.06"], "top_of_the_path": ["Re -0.30 -0.07 -0.04", "Zr -1.03 2.14 -0.78", "Zr -2.80 4.89 -0.15", "S -0.85 3.74 1.09", "S -3.09 2.88 -1.87", "Zr 2.78 -4.88 0.31", "Zr 0.86 -2.13 0.85", "S 2.99 -2.77 1.92", "S 0.89 -3.72 -1.01", "Zr 2.85 1.80 -0.35", "S 4.41 0.64 1.31", "S 1.85 -0.48 -0.94", "Zr 0.94 4.92 -0.34", "S 2.62 3.67 1.22", "S 1.08 2.86 -1.90", "Zr 4.70 -1.69 0.30", "S 4.73 2.65 -1.60", "S -4.60 -2.65 1.44", "Zr -4.52 1.60 -0.14", "S -2.31 0.68 1.07", "S -4.44 -0.62 -1.44", "Zr -0.96 -4.96 0.29", "Zr -2.62 -1.69 0.11", "S -1.20 -2.99 1.91", "S -2.57 -3.74 -1.34"]}, "run_times": ["relaxation with r²SCAN+rVV10 in our DFT code (3 atoms): 7 s on 8 vCPUs (AMD EPYC).", "starting structures, relaxed by the learned potential PET-MAD-S 1.6 (46 atoms): 48 s on 4 vCPUs (AMD EPYC).", "r²SCAN+rVV10 relaxations in our DFT code, with searches for lower electronic states, 30 runs (46 to 47 atoms): 128 to 1,264 s each on 16 vCPUs (AMD EPYC, AMD EPYC 9755, Intel Xeon).", "a search for resting places and paths, by the learned potential PET-MAD-S 1.6 (47 atoms): 913 s on 8 vCPUs (AMD EPYC).", "r²SCAN+rVV10 climbing elastic band in our DFT code, with a search for lower electronic states at its top, 7 runs (47 atoms): 730 to 2,749 s each on 16 vCPUs (AMD EPYC, Intel Xeon).", "single points in our DFT code, with searches for lower electronic states, by r²SCAN+rVV10, rev-vdW-DF2, RPBE, 4 runs (1 to 47 atoms): 47 to 1,309 s each on 16 vCPUs (AMD EPYC, AMD EPYC 9755, Intel Xeon).", "HSE06+rVV10 single point in our DFT code, started from r²SCAN+rVV10's, with searches for lower electronic states, 2 runs (47 atoms): 34 to 36 s each on one H100.", "single points in our DFT code, with searches for lower electronic states, by r²SCAN+rVV10 (46 atoms): 449 s on 16 vCPUs (Intel Xeon).", "HSE06+rVV10 single point in our DFT code, started from r²SCAN+rVV10's, with searches for lower electronic states, 2 runs (1 to 46 atoms): 14 to 52 s each on one H200.", "r²SCAN+rVV10 relaxation of the solid metal in our DFT code (2 atoms): 32 s on 8 vCPUs (AMD EPYC)."]}